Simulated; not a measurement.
{"formula": "SrPd3Al2", "space_group": "Cmcm", "property": "Bader charges", "method": {"name": "r²SCAN, with Bader's analysis of the density", "program": "our DFT code", "known_error": "In our tests on over 100 crystals, our DFT code's and VASP's mean charges of an element differed by 0.01 e in the median, and by about 0.3 e at most, in perchlorates, where our DFT code's match a calculation with all the electrons."}, "notes": ["Sites are numbered by element in the order of the structure's list, and are given only where an element's atoms differ by 0.05 e or more.", "A Bader charge is not an oxidation state: in a salt it's usually smaller, and in an alloy it also counts how the atoms share the space.", "Our own script averages the atoms' charges, and gives any maximum of the density on a bond between two like atoms of a non-metal or metalloid to those atoms.", "Electrons between the atoms, as in an electride, count as an atom's unless the density has a maximum there."], "structure": {"cell": {"a": 10.527, "b": 8.174, "c": 5.443}, "sites": [["Sr", "4c", 0, 0.181, 0.25], ["Pd", "4c", 0, 0.5652, 0.25], ["Pd", "8g", 0.2014, 0.7771, 0.25], ["Al", "8e", 0.2988, 0, 0]], "relaxed_in": "r²SCAN", "starting_structure": "a calculated one from the Alexandria database"}, "values": {"mean_charges_e": {"Sr": 1.43, "Pd": -1.59, "Al": 1.67}, "charges_of_unlike_sites_e": {"Pd1": -1.45, "Pd2": -1.66}, "mean_basin_volumes_Å3": {"Sr": 20.2, "Pd": 26.8, "Al": 8.3}}, "ground_state": {"method": "r²SCAN", "program": "our DFT code", "energy_above_hull_meV_per_atom": 49, "magnetic_order": "none"}, "notes_on_the_results": {"notes": ["The remaining notes are on the crystal's structure and ground state.", "The crystal lies 49 meV per atom above another structure of this formula, one built by analogy with a form of SrPt₃Al₂, in space group P6/mmm."]}, "run_times": {"this_property": ["Our DFT code, r²SCAN single point with Bader charges (12 atoms, 360 k-points): 70 s on 4 vCPUs (Intel Xeon)."]}}